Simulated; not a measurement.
{"fragment": "I", "formula": "I", "covered_by": "Al*, 16 in the cell, or 13.8 a nm²", "face": "Al₃Sc(111)", "about": "Part of a network of reactions for the thermal atomic layer deposition of Al3Sc on itself. The slab was cut from the crystal at rev-vdW-DF2's lattice (a = 4.094 Å), and is 7.3 Å thick, with its lowest 50% of atoms held and Al and Sc outermost. In rev-vdW-DF2 it had the lowest surface energy of 9 endings of 5 low-index faces that aren't polar, each in its smallest cell, at chemical potentials midway between those of the film's equilibria with its two neighbouring solids. In rev-vdW-DF2's tests of this slab with Cl, CO and an adatom, a finer k-mesh than the energies' moved an energy of adsorption by up to 0.03 eV (2.3%), a wider cell (where the site was the same) by 0.04 eV (2.8%), and more held layers by 0.11 eV (7.6%), where the percentages are of those energies' mean size.", "method": "Plane-wave PAW DFT in our DFT code. rev-vdW-DF2 made the structures and vibrations, from starts that learned potentials proposed, and r²SCAN+rVV10, optB88-vdW and RPBE are single points on those structures. optB88-vdW is close kin to rev-vdW-DF2, so their agreement shows little. RPBE has no dispersion, so it binds large fragments too weakly, to the slab and to each other. A star marks what is adsorbed. Energies are electronic, with no zero-point energy unless they say so. PET-MAD ran with D3 dispersion. The slab is Al48Sc16, with its lowest 32 atoms held, in a cell of 1.16 nm² by 25 Å, with a dipole correction. Its k-mesh is 2×2 shifted for structures and 3×3 shifted for energies, which are extrapolated from a Gaussian smearing of 0.2 eV. Each energy had a search for lower electronic states. rev-vdW-DF2's also tested for a magnet, and the other methods have spin only where it found one. In a bond or a structure the slab's atoms are marked (s) and the layer's (l), and z is from the slab's highest atom under the layer alone. Atoms count as bonded within 1.22 times the sum of their covalent radii plus 0.1 Å, and hollows of different stacking aren't told apart. Wavenumbers are with the slab held still, so by the reduced mass the stretch of a bond to one of its atoms is too low, by up to about half where that atom is much the lighter. The layer is held still too, so the stretch of a heavy atom's bond to one of its light atoms can be several times too low. The layer serves as the surface. Its atoms stay near their places in the lowest arrangement found in which all touch the slab, and none of the slab's moves by over about 1.8 Å. Each energy is taken against that layer alone. Whatever the equation names is added to the whole layer. Whether such a layer would form, or last at a process's temperature, isn't tested here.", "the_layer_alone_in_rev-vdW-DF2": {"copies_by_their_bonds": {"Al to 2 Al and 1 Sc": 12, "Al to 3 Al": 4}, "contacts_of_bonding_length_between_copies": {"Al–Al": 48}}, "known_errors": ["Against 9 binding energies of H, O and small molecules on Ru, Rh and Ir, derived from measurements, the mean absolute error was 0.33 eV (29% of the mean size) in rev-vdW-DF2, 0.49 (43%) in r²SCAN+rVV10, 0.33 (29%) in optB88-vdW and 0.29 (25%) in RPBE. In rev-vdW-DF2, all of them were too strong. RPBE's error is mostly that of NH₃ and two alkanes, which it binds too weakly or not at all. In rev-vdW-DF2, 7 differences between them of over 0.2 eV (0.61 on average) were 25% off, and 100% had the right sign. So rev-vdW-DF2 missed our pass mark (0.2 eV and 25%, with differences under 50% off and 85% right in sign). Trends between faces are barely tested. No measured case had a halogen, a precursor or a large ligand, or was on Mo or a compound.", "That check is of clean faces. Among spectators only two values were checked, water's binding among O on Ru and CO's barrier to burning among O on Rh (with 0.44 of a layer, against the measured 0.5), and the mean absolute error was 0.18 eV (20% of the mean size) in rev-vdW-DF2, 0.33 (37%) in r²SCAN+rVV10, 0.18 (21%) in optB88-vdW and 0.27 (30%) in RPBE. These are too few for a pass.", "A lower arrangement may exist. A fragment that is no step's reactant has seldom had such a start.", "Of 161 random states and tops on covered faces, a search twice as long from another seed found one lower by over 0.1 eV for 29 (18%), by 1.12 eV at most, and only a higher one for 25. It found one for 1 of the 2 that had none.", "In 14 random cases with no spin in the narrower cells, VASP's r²SCAN+rVV10 gave the saddles' heights over their two ends within 0.008 eV of this program's on average (1.0% of their mean size), and 0.04 eV at worst."], "search": "The learned potential PET-MAD relaxed 32 starts. Another learned potential relaxed the lowest again, with more starts. DFT relaxed 4 of the proposed structures.", "reaction": "I(g) → I*", "its_energy_eV": {"covered": {"rev-vdW-DF2": -2.7, "r²SCAN+rVV10": -2.71, "optB88-vdW": -2.7, "RPBE": -2.2, "range": "0.51 eV, 20% of their mean size (0.01 eV without RPBE)", "signs": "agree"}, "clean": {"rev-vdW-DF2": -3.06, "r²SCAN+rVV10": -3.1, "optB88-vdW": -3.06, "RPBE": -2.51}}, "rise_from_the_clean_face_eV": {"rev-vdW-DF2": 0.36, "r²SCAN+rVV10": 0.38, "optB88-vdW": 0.36, "RPBE": 0.31, "range": "0.07 eV, 20% of their mean size (0.02 eV without RPBE)", "signs": "agree"}, "in_rev-vdW-DF2": {"bonded": "I to 2 Al", "bonded_on_the_clean_face": "I to 2 Al and 1 Sc", "bonds_to_the_slab_Å": {"I1–Al(l)": [2.87, 2.88]}, "bader_charge_e": -0.68, "work_function_eV": {"the_layer_alone": 4.29, "with_it": 4.4}, "wavenumbers_cm-1": "29 32 94", "structure_Å": "I1 0.00 0.00 4.78; Al(l) -0.98 -1.20 2.36; Al(l) 0.55 1.46 2.36"}, "run_times": ["a search for a fragment's layers with the learned potential PET-MAD (84 atoms): 1,716 s on 16 vCPUs (AMD EPYC).", "anneals by molecular dynamics, and relaxations with a learned potential, and not DFT (80 atoms): 52 s on one shared H100.", "relaxations with a learned potential, and not DFT, 2 runs (80 to 81 atoms): 1 to 3 s each on one shared H100.", "rev-vdW-DF2 relaxation of a slab in our DFT code, 7 runs (80 to 81 atoms): 39 to 168 s each on 16 vCPUs (AMD EPYC, Intel Xeon).", "rev-vdW-DF2 single point on a slab in our DFT code, with a search for lower electronic states, 3 runs (80 to 81 atoms): 14 to 259 s each on 16 vCPUs (AMD EPYC).", "a search for a fragment's poses with the learned potential PET-MAD (81 atoms): 62 s on 16 vCPUs (AMD EPYC).", "r²SCAN+rVV10 single point on a slab in our DFT code, with a search for lower electronic states, 2 runs (80 to 81 atoms): 101 to 159 s each on 16 vCPUs (AMD EPYC).", "optB88-vdW single point on a slab in our DFT code, with a search for lower electronic states, 2 runs (80 to 81 atoms): 31 to 38 s each on 16 vCPUs (AMD EPYC).", "RPBE single point on a slab in our DFT code, with a search for lower electronic states, 2 runs (80 to 81 atoms): 16 to 28 s each on 16 vCPUs (AMD EPYC).", "rev-vdW-DF2 force constants of an adsorbate by finite differences in our DFT code (81 atoms): 100 s on 16 vCPUs (AMD EPYC)."]}